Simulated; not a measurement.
{"formula": "Gd2Be2GeO7", "space_group": "P-42_1m", "property": "band gap and magnetic moments under pressure", "method": {"name": "r²SCAN, from cells of slightly less and more volume with the shape and atoms relaxed, at 0 K", "program": "dft", "known_error": "In our tests of r²SCAN on nine mostly stiff crystals without moments, the gap's dE/d ln V was on average 1.0 eV from the measured one and its dE/dP 7 meV per GPa, though a soft crystal's error per GPa can be many times that, and those tests say nothing of a magnet's slopes."}, "notes": ["The remaining notes are on the crystal's structure and ground state.", "The gap in r²SCAN is typically 20 to 30% too narrow, by our tests.", "r²SCAN can choose the wrong magnetic order, or give one to a crystal that really has none."], "caution": "The crystal's structure or ground state is in some doubt; see the notes after the results.", "structure": {"cell": {"a": 7.464, "c": 4.826}, "sites": [["Gd", "4e", 0.1588, 0.6588, 0.4957], ["Be", "4e", 0.3653, 0.8653, 0.0451], ["Ge", "2a", 0, 0, 0], ["O", "2c", 0, 0.5, 0.8203], ["O", "4e", 0.3577, 0.8577, 0.7181], ["O", "8f", 0.08, 0.1719, 0.7889]], "relaxed_in": "r²SCAN", "starting_structure": "a measured one from the Crystallography Open Database"}, "values": {"gap_slope_with_pressure_meV_per_GPa": 31.6, "gap_slope_with_log_volume_eV": -5.16, "least_direct_gap_slope_with_log_volume_eV": -5.16, "log_moment_slope_with_log_volume": 0.02, "hydrostatic_bulk_modulus_GPa": 163}, "ground_state": {"method": "r²SCAN", "program": "dft", "energy_above_hull_meV_per_atom": 0, "band_gap_eV": 4.95, "magnetic_order": "antiferromagnetic", "kind_of_order_is_decided_in_this_method": false}, "notes_on_the_results": {"notes": ["With 2% less and more volume (steps of 0.02 in ln V), and the shape and atoms relaxed, in the same magnetic order, the pressure changes by +3.40 and −3.13 GPa, which is a bulk modulus of 163 GPa. Each 1% of volume changes a by 0.31% and c by 0.38%.", "The r²SCAN gap changes by +101 meV when squeezed and by −105 meV when stretched, so dE/d ln V is −5.16 eV and dE/dP is 31.6 meV per GPa.", "The gap stays direct, so the least direct gap has nearly the same slope.", "The integral of the spin density's size, which is 1.18 μB per atom, changes by −0.04% when squeezed and by +0.04% when stretched, so d ln m/d ln V is 0.02.", "The remaining notes are on the crystal's structure and ground state.", "The magnetic order is undecided, since the lowest states are too close to rank with confidence."]}, "run_times": {"this_property": ["r²SCAN relaxation in a fixed cell, 6 runs (24 atoms, 144 k-points, spin-polarised): from 56 s (2 steps) to 2.0 min (4 steps) on 16 vCPUs (AMD EPYC), summing to 8.5 min.", "r²SCAN single point with band energies, 3 runs (24 atoms, 144 k-points, spin-polarised): from 44 s (bands at 60 k-points) to 65 s (bands at 61 k-points) on 16 vCPUs (AMD EPYC), summing to 2.8 min.", "Together these used 3.0 vCPU-hours."]}}